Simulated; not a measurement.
{"formula": "MgZn7O8", "space_group": "P3m1", "property": "point defect", "of": {"defect": "N on O's site", "site": ["O", "1b", "1/3", "2/3", 0.8799]}, "method": {"name": "r²SCAN supercell at one k-point, searched from several starting structures in PBEsol, corrected for its size, and set against HSE06's band edges", "program": "VASP 6.6.1, with our DFT code for the band edges and the permittivity, and pydefect 0.10.1 for the correction", "known_error": "Twenty-four acceptors' levels were 0.26 eV from measured ones on average, and mostly too deep; formation energies were 0.5 eV off for Schottky and Frenkel pairs, nearly all in halides, and a like calculation of neutral oxygen vacancies was 0.8 eV off."}, "notes": ["N₂ and O₂ are taken as no richer than at 1000 K and 1 bar, and all else is at 0 K.", "Each charge's spin was chosen in PBEsol, at a k-point that splits degenerate levels, so a higher one may be the true one. Only the nearest neighbours are listed, so longer bonds may be left out. HSE06 often makes so wide a gap too narrow, by a few tenths of an eV or, in the widest, by over 2 eV, so levels may lie further from one edge or both than is given, and one just inside the true gap may be missed. The edges' error also passes into the formation energies of charged states, and of those with a shallow or localised carrier.", "The remaining notes are on the crystal's structure and ground state.", "The gap of an oxide of Zn, Cd, In or tetravalent Sn in r²SCAN is often half the real one."], "caution": "Some of these results are doubtful; see the notes after them.", "structure": {"cell": {"a": 6.478, "c": 5.199}, "sites": [["Mg", "1a", 0, 0, 0], ["Zn", "1b", "1/3", "2/3", 0.4987], ["Zn", "3d", 0.5007, 0.4993, 0.998], ["Zn", "3d", 0.8332, 0.1668, 0.5005], ["O", "1a", 0, 0, 0.3792], ["O", "1b", "1/3", "2/3", 0.8799], ["O", "3d", 0.5001, 0.4999, 0.3796], ["O", "3d", 0.8342, 0.1658, 0.8809]], "relaxed_in": "r²SCAN", "starting_structure": "a calculated one from the Materials Project"}, "values": {"host_band_gap_eV": 2.82, "stable_charges": [0, -1], "further_charges_may_be_stable": true, "transition_levels": [{"charges": "0/-1", "above_valence_band_eV": 1.72, "below_conduction_band_eV": 1.1}], "formation_energy_with_fermi_level_at_valence_band_top_eV": {"0": 2.41, "-1": 4.12}, "formation_energy_with_fermi_level_in_mid_gap_eV": 2.41, "growth_for_these_energies": {"favours_the_defect": "most", "chemical_potentials_from_elements_at_0_K_eV": {"N": -1.03, "O": -3.27}, "in_equilibrium_with": ["the phases into which the crystal would decompose, in its place", "N₂ gas at 1000 K and 1 bar", "elemental Zn", "solid MgO from the Materials Project"]}, "unpaired_electrons": {"0": 1, "-1": 0}, "capture_of_a_carrier": {"charge_before": -1, "captures": "hole", "zero_phonon_line_eV": 1.72, "relaxation_energy_eV": 0.45, "mean_phonon_energy_meV": 46, "huang_rhys_factor": 9.9, "classical_barrier_to_nonradiative_capture_eV": 0.88, "emission_peak_if_radiative_eV": 1.26, "emission_width_at_300_K_eV": 0.4}}, "ground_state": {"method": "r²SCAN", "program": "our DFT code", "energy_above_hull_meV_per_atom": 12, "magnetic_order": "none"}, "notes_on_the_results": {"notes": ["Charges from +1 to −1 were calculated, in a supercell of 96 atoms whose images lie 10.4 Å apart. There, at one mean-value k-point, away from Γ, VASP relaxed nine defect structures with PBEsol, and then, with r²SCAN, the best at each charge that the defect held. A relaxation stops, often at its first step in the second functional, once it is predicted to gain under 4 meV more in the first or 8 meV in the second, and that gain is counted. One that runs out of steps may have up to 50 meV left. The size correction (after Kumagai and Oba) uses a static permittivity of 8.2 to 9.1 by axis. Of three sites it is on the one that is lowest at a charge of −1, by 0.33 and 0.38 eV in PBEsol. Its other charges were started only there, and on another site its levels may differ. Of the four sites that O has, only three were calculated.", "Aligned by the mean electrostatic potential, HSE06's valence-band top lies 0.92 eV below r²SCAN's, and its conduction-band bottom 0.36 eV above r²SCAN's, whose gap is 1.54 eV with the supercell's settings. Unless it is said below, a deep level stays put while those edges move, so its depth changes by that edge's shift.", "It isn't clear whether one of its orbitals shifts with a band edge from r²SCAN to HSE06, which leaves its donor level (between 1.98 and 2.82 eV below the conduction-band bottom) unsettled.", "At a charge of −1, it has 4 Zn at 1.91 Å, where O had 4 Zn at 1.98 Å. At a charge of 0, with one unpaired electron and 48% of the atoms' spin on one N, it has 4 Zn at 1.94 to 1.98 Å, where O had 4 Zn at 1.98 Å. At a charge of +1, with two unpaired electrons and 33% of the atoms' spin on one N, it has 4 Zn at 1.95 to 1.99 Å, where O had 4 Zn at 1.98 Å.", "These energies put the crystal 12 meV per atom above its competing phases of other formulas, which is within the functional's error, so it is taken as level with them, which narrows the chemical potentials' range or fixes them.", "At a charge of −1 the defect can capture a hole from the valence-band top, which frees 1.72 eV. The atoms then move, by 1.7 amu^½ Å in mass-weighted distance, and give 0.45 eV to phonons, so the emission peaks at 1.26 eV. Of that relaxation, 0.22 eV is the correction for the cell's size, mostly for the ions' polarisation beyond it. The motion and its forces are only those within the cell. By the forces that set off that motion, the phonons' mean energy is 46 meV, and so the Huang–Rhys factor is 9.9. That makes the band 0.34 eV wide at half its height in the cold, and 0.40 eV at 300 K. The two states' parabolas cross 0.88 eV up, which is the classical barrier to capture without light. Any error in HSE06's gap passes into these energies. Stiff modes rule the phonons' mean energy, so the Huang–Rhys factor is a lower bound. In our tests in GaN, this method's emission peaks were 0.15 to 0.9 eV too low.", "The energy at a charge of +1 turns on whether one of its orbitals shifts with a band edge from r²SCAN to HSE06, so neither that nor its levels are settled. Whether a charge more positive than 0 is stable isn't known, since that turns on an energy that this method can't give.", "These numbers aren't settled, and are only for information. With the Fermi level at the valence-band top, the formation energy came out at 1.57 eV at a charge of +1. Counted from the valence-band top, the runs put the level (+1/0) at 0.84 eV."]}, "run_times": {"this_property": ["Our DFT code, r²SCAN single point (16 atoms, 60 k-points): 10 s on 4 vCPUs (Intel Xeon 6975P-C).", "Our DFT code, HSE06 single point (16 atoms, 60 k-points): 25 s on 16 vCPUs (AMD EPYC).", "Our DFT code, r²SCAN single point with band energies (16 atoms, 150 k-points, bands at 4 k-points): 10 s on 4 vCPUs (AMD EPYC).", "Our DFT code, r²SCAN DFPT Γ-point phonons, permittivity and Born charges with their ground state (16 atoms, 150 k-points, further k-points of its own for the field's response): 1.8 min on 16 vCPUs (Intel Xeon).", "pydefect, finite-size charge corrections, 15 runs: 2 to 5 s each on 4 vCPUs, summing to 44 s.", "Its runs, timed or not, include those on the perfect crystal, and any on an element, but not those behind its hull of competing phases."]}}